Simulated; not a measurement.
{"formula": "Cu2ZnGeS4", "space_group": "I-4", "property": "point defect", "of": {"defect": "S vacancy"}, "method": {"name": "r²SCAN supercell at one k-point, searched from several starting structures in PBEsol, corrected for its size, and set against HSE06's band edges", "program": "VASP 6.6.1, with our DFT code for the band edges and the permittivity, and pydefect 0.10.1 for the correction", "known_error": "Seven anion vacancies' levels were 0.6 eV from measured ones on average; formation energies were 0.5 eV off for Schottky and Frenkel pairs, nearly all in halides, and a like calculation of neutral oxygen vacancies was 0.8 eV off."}, "notes": ["Charges from +2 to 0 were calculated, in a supercell of 48 atoms whose images lie 9.9 Å apart. There, at one mean-value k-point, away from Γ, VASP relaxed seven defect structures with PBEsol, and then, with r²SCAN, the best at each charge that the defect held. A relaxation stops, often at its first step in the second functional, once it is predicted to gain under 4 meV more in the first or 8 meV in the second, and that gain is counted. One that runs out of steps may have up to 50 meV left. The size correction (after Kumagai and Oba) uses a static permittivity of 10.3 to 10.7 by axis.", "The remaining notes are on the crystal's structure and ground state.", "r²SCAN puts Cu's and Ag's filled d levels too high, so such a compound's gap is typically 0.6 to 1.1 eV too narrow, and can close."], "caution": "Some of these results are doubtful; see the notes after them.", "values": {"host_band_gap_eV": 1.9, "stable_charges": [0], "further_charges_may_be_stable": true, "transition_levels": [], "formation_energy_with_fermi_level_at_valence_band_top_eV": {"+2": 2.31, "0": 1.54}, "formation_energy_with_fermi_level_in_mid_gap_eV": 1.54, "growth_for_these_energies": {"favours_the_defect": "most", "chemical_potentials_from_elements_at_0_K_eV": {"S": -0.83}, "in_equilibrium_with": ["elemental Ge", "solid ZnS from the Materials Project", "solid Cu₃GeS₄ from Alexandria"]}, "opposite_growth": {"chemical_potentials_from_elements_at_0_K_eV": {"S": -0.38}, "in_equilibrium_with": ["solid GeS₂ from the Materials Project", "solid ZnS from the Materials Project", "solid Cu₃GeS₄ from Alexandria"], "adds_to_formation_energy_eV": 0.46}}, "structure": {"cell": {"a": 5.308, "c": 10.526}, "sites": [["Cu", "2a", 0, 0, 0], ["Cu", "2c", 0, 0.5, 0.25], ["Zn", "2b", 0, 0, 0.5], ["Ge", "2d", 0, 0.5, 0.75], ["S", "8g", 0.2423, 0.2501, 0.8729]], "relaxed_in": "r²SCAN", "starting_structure": "a calculated one from the Materials Cloud three-dimensional crystals database, as copied in the data set Massive Atomic Diversity"}, "ground_state": {"method": "r²SCAN", "program": "our DFT code", "energy_above_hull_meV_per_atom": 0, "magnetic_order": "none"}, "notes_on_the_results": {"notes": ["Aligned by the mean electrostatic potential, HSE06's valence-band top lies 0.68 eV below r²SCAN's, and its conduction-band bottom 0.18 eV above r²SCAN's, whose gap is 1.04 eV with the supercell's settings. Unless it is said below, a deep level stays put while those edges move, so its depth changes by that edge's shift.", "The defect is neutral at every Fermi level, with no level in the gap. No positive state was found to be stable in the gap (though the crossing (+2/0) lies only 0.38 eV inside the valence band).", "At a charge of 0, its nearest Ge (at first 2.26 Å away) moves about 0.45 Å inwards, its 2 nearest Cu (at first 2.29 Å away) move about 0.5 Å outwards, and its nearest Zn (at first 2.33 Å away) moves about 0.4 Å outwards.", "No run was made at a negative charge, since the search stops where PBEsol shows no level of the defect's own for more electrons, so such a state isn't ruled out.", "At a charge of +2, where it isn't stable, the last carriers may be the band's own, which only so small a cell holds near the defect."]}, "run_times": {"this_property": ["Our DFT code, r²SCAN single point (8 atoms, 75 k-points): 6 s on 4 vCPUs (AMD EPYC).", "Our DFT code, HSE06 single point with band energies (8 atoms, 5×5×5 k-mesh, bands at 1 k-point): 59 s on 16 vCPUs (AMD EPYC).", "Our DFT code, r²SCAN single point with band energies (8 atoms, 128 k-points, bands at 4 k-points): 8 s on 4 vCPUs (AMD EPYC).", "Our DFT code, r²SCAN DFPT Γ-point phonons, permittivity and Born charges with their ground state (8 atoms, 144 k-points, 9×9×9 k-mesh for the density and further k-points of its own for the field's response): 57 s on 16 vCPUs (AMD EPYC).", "pydefect, finite-size charge corrections, 6 runs: 2 to 3 s each on 4 vCPUs (AMD EPYC), summing to 17 s.", "Its runs, timed or not, include those on the perfect crystal, and any on an element, but not those behind its hull of competing phases."]}}